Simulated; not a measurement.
{"formula": "Zr2Co3Ge", "space_group": "R-3m", "property": "orbital make-up of the electronic states", "method": {"name": "r²SCAN, with Löwdin's projections of the states", "program": "our DFT code", "known_error": "In our tests on 61 crystals, our DFT code and VASP agreed within 0.05 eV on a centre and 1 point on a share nine times in ten, but another choice of orbitals often changes a share by 10 to 60% of itself, and typically moves a centre by 0.1 eV, or by 0.3 for an early metal's d and 0.7 for a metal's p."}, "notes": ["Our DFT code projects the states on free atoms' orbitals, made orthogonal by Löwdin's method, and our own script averages over energy, so counts and shares are approximate.", "A shell's centre is the mean energy of the middle 80% of its filled states, over all its element's atoms, and its marks are the means around their 10% and 90% points. Its count includes its share of the bonds, so a formally empty shell has one too.", "Energies are from the Fermi level, and states are counted down to −12 eV, or −17 for Zr 4d, Ge 4s and Ge 4p. A shell may have gaps between its marks, so its centre is a mean and needn't be a level. Weight in a distant band can pull a mark far out, and the centre too.", "Densities of states are of both spins, and are converged to about 5%, except beside narrow peaks and in dips. Those at the Fermi level are averaged over about 0.1 eV, so beside a steep edge they take in its tail.", "The rest of the states lies in shells that aren't named, such as most elements' outer s, or in no orbital, as between the atoms. Most metals' empty p shells aren't projected on, so their neighbours' counts and shares take in part of that weight.", "The remaining notes are on the crystal's structure and ground state.", "r²SCAN puts the magnetic metals Cr, Fe and Co too low in energy beside many of their compounds, so one that has been made can seem unstable, most of all where that element is among its competing phases."], "caution": "The crystal's structure or ground state is in some doubt; see the notes after the results.", "values": {"filled_shells": {"Zr 4d": {"electrons_per_atom": 3.2, "centre_eV": -2.38, "lower_mark_eV": -5.1, "upper_mark_eV": -0.5}, "Co 3d": {"electrons_per_atom": 7.9, "centre_eV": -1.76, "lower_mark_eV": -3.4, "upper_mark_eV": -0.5}, "Ge 4s": {"electrons_per_atom": 1.3, "centre_eV": -9.87, "lower_mark_eV": -10.6, "upper_mark_eV": -5.2}, "Ge 4p": {"electrons_per_atom": 3.1, "centre_eV": -4.15, "lower_mark_eV": -6.0, "upper_mark_eV": -1.6}}, "states_at_the_fermi_level_per_eV_per_atom": 0.62, "mean_states_per_eV_per_atom_in_ranges_from_the_fermi_level": {"−1.5 to 0 eV": 1.36, "−0.3 to 0 eV": 0.83, "0 to 0.3 eV": 0.66, "0 to 1.5 eV": 0.95}, "shares_at_the_fermi_level_percent": {"Co 3d": 54, "Zr 4d": 29, "Ge 4p": 5, "Ge 4s": 1, "the rest": 11}, "states_at_the_fermi_level_per_eV_per_atom_of_its_element": {"Zr 4d": 0.53, "Co 3d": 0.67, "Ge 4s": 0.051, "Ge 4p": 0.18}}, "structure": {"cell": {"a": 5.009, "c": 11.617}, "sites": [["Zr", "6c", 0, 0, 0.3771], ["Co", "9d", 0.5, 0, 0.5], ["Ge", "3a", 0, 0, 0]], "relaxed_in": "r²SCAN", "starting_structure": "a calculated one from the Alexandria database"}, "ground_state": {"method": "r²SCAN", "program": "our DFT code", "energy_above_hull_meV_per_atom": 119, "magnetic_order": "none"}, "notes_on_the_results": {"notes": ["Within 1.5 eV of the Fermi level the density of states, per eV and atom and averaged over about 0.1 eV, is highest (2.50) at −0.60 eV. It stays above half of that from −0.78 to −0.33 eV. Within 1.5 eV of the Fermi level it is lowest (0.46) at the upper end of that range.", "The remaining notes are on the crystal's structure and ground state.", "Another structure of this formula, one built by analogy with a form of Zr₂Fe₃Ge, in space group P6_3/mmc, lies 24 meV per atom below the crystal."]}, "run_times": {"this_property": ["Our DFT code, r²SCAN single point with density of states (6 atoms, 9×9×9 k-mesh, 16×16×16 k-mesh for the density of states): 13 s on 16 vCPUs (AMD EPYC)."]}}